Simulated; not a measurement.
{"formula": "Rb3Mn2Br7", "space_group": "I4/mmm", "property": "effective masses", "method": {"name": "r²SCAN+U+rVV10 without spin–orbit coupling or phonons, as the bare bands' conductivity masses, averaged over each edge's carriers at 300 K", "program": "The DFT code and BoltzTraP2 26.3.1"}, "notes": ["A carrier's mass is the harmonic mean over directions.", "The distance to the next band is the least at one k-point, among the states within 0.1 eV of the edge.", "The moments are held in their order, which a real crystal may have lost at 300 K. Another order, even of nearly the same energy, can halve or double a heavy mass.", "These masses can depend strongly on the U, and with the same U two codes differed by a quarter in one of our tests. Real carriers in such a crystal may hop as small polarons, which are left out.", "The remaining notes are on the crystal's structure and ground state.", "In our tests on five chlorides and bromides, the gap in r²SCAN with a U was up to 1.5 eV too narrow.", "r²SCAN+U+rVV10 can choose the wrong magnetic order, or give one to a crystal that really has none."], "caution": "Some of these results are doubtful; see the notes after them.", "structure": {"cell": {"a": 5.323, "c": 27.362}, "sites": [["Rb", "2a", 0, 0, 0], ["Rb", "4e", 0, 0, 0.1803], ["Mn", "4e", 0, 0, 0.4001], ["Br", "2b", 0, 0, 0.5], ["Br", "4e", 0, 0, 0.3039], ["Br", "8g", 0, 0.5, 0.0949]], "relaxed_in": "r²SCAN+U+rVV10 (U = 1.7 eV on Mn)", "starting_structure": "a calculated one from the Materials Project"}, "values": {"electron_mass_mₑ": 0.42, "electron_masses_by_direction_mₑ": {"in the ab plane": 0.33, "along c": 1.0}, "electron_density_of_states_mass_mₑ": 0.44, "effective_density_of_conduction_states_at_300_K_per_cm3": 7.4e+18, "distance_to_the_next_conduction_band_of_its_spin_eV": 0.12, "hole_mass_mₑ": 3.9, "hole_masses_by_direction_mₑ": {"in the ab plane": 4.5, "along c": 3.2}, "hole_density_of_states_mass_mₑ": 5.3, "effective_density_of_valence_states_at_300_K_per_cm3": 3.1e+20, "distance_to_the_next_valence_band_of_its_spin_eV": 0.0}, "ground_state": {"method": "r²SCAN+U+rVV10", "program": "dft", "energy_above_hull_meV_per_atom": 11, "magnetic_order": "antiferromagnetic"}, "notes_on_the_results": {"notes": ["The magnetic cell is twice as large as the crystal's primitive cell. That folds the bands, so the next band can be the same one, brought from another wavevector."], "on_the_method": {"known_error": "We have no test on magnets or on bands as narrow as its holes', whose masses depend strongly on the functional and the U, and whose real carriers often hop as small polarons."}}, "run_times": {"this_property": ["r²SCAN+U+rVV10 single point with band energies, 7 runs (24 atoms, 75 k-points, spin-polarised): from 12 s (bands at 1 k-point) to 2.5 min (bands at 320 k-points) on 16 vCPUs (AMD EPYC), summing to 9.6 min.", "BoltzTraP2, band interpolation and Boltzmann transport (24 atoms, 22 bands, 477 irreducible k-points): 9 s on 4 vCPUs (Intel Xeon).", "Together these used 2.6 vCPU-hours."]}}